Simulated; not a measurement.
{"formula": "NiTa2O6", "space_group": "P4_2/mnm", "property": "the gap and the moments in a hybrid functional", "method": {"name": "a hybrid functional, starting from the crystal as relaxed in r²SCAN+U (U = 2.4 eV on Ni)", "program": "dft", "settings": {"hybrid": "r2SCANh"}, "run_in": "r²SCANh", "as_run": ["The DFT code calculated the crystal as relaxed in r²SCAN+U, with no atom moved and in its magnetic order, in r²SCANh, which has 10% exact exchange at every range, with the rest of exchange and correlation from r²SCAN."], "in_general": "Bands and any moments are made self-consistent in the hybrid from the ground state's magnetic order, with atoms held and without spin–orbit coupling. The less a crystal screens, the more exact exchange it needs. In our tests against 125 nonmagnetic solids' measured gaps, HSE06 was mostly nearer where PBE0 gave under 5 eV, which averaged 0.5 too wide. PBE0 was nearer above. Beyond 6.5 eV both fell short. The DFT code gives the levels and the moments, and our own scripts find the band edges among them."}, "notes": ["The DFT code calculated the crystal as relaxed in r²SCAN+U, with no atom moved and in its magnetic order, in r²SCANh, which has 10% exact exchange at every range, with the rest of exchange and correlation from r²SCAN."], "structure": {"cell": {"a": 4.73, "c": 9.114}, "sites": [["Ni", "2a", 0, 0, 0], ["Ta", "4e", 0, 0, 0.3314], ["O", "4f", 0.31, 0.31, 0], ["O", "8j", 0.2971, 0.2971, 0.3255]], "relaxed_in": "r²SCAN+U (U = 2.4 eV on Ni)", "starting_structure": "a measured one from the Crystallography Open Database"}, "values": {"band_gap_by_r²SCANh_in_eV": 4.1}, "notes_on_the_results": {"notes": ["Band gap (r²SCANh): 4.10 eV, indirect. The least direct gap is 4.21 eV. That is in the zone of the magnetic cell, which is twice as large as the crystal's primitive cell and folds its bands. r²SCAN+U's own gap is 3.37 eV, and its least direct gap is 3.47 eV.", "Moments in r²SCANh: Ni 1.71 (1.71 before) μB, with a net moment of 0.00 μB per formula unit."]}, "run_times": {"this_calculation": ["r²SCANh single point with band energies (36 atoms, 12 k-points, bands at 6 k-points, spin-polarised): 7.4 min on 16 vCPUs (AMD EPYC)."]}}